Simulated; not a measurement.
{"formula": "PbInGaF6", "space_group": "P312", "property": "electric field gradients and quadrupole couplings", "method": {"name": "r²SCAN", "program": "dft", "known_error": "In our tests on 74 crystals, 83 quadrupole couplings of various elements lay typically 10% from the measured ones, and within 25% four times in five, though small ones can be far off."}, "notes": ["The gradients are for atoms at rest. Vzz is the tensor's principal value of largest size. A coupling is the size of eQVzz/h, for the isotope's tabulated quadrupole moment Q (Stone, IAEA, INDC(NDS)-0833, 2021).", "Spin–orbit coupling is left out, which can move the gradients at and beside Pb and In. In our tests it moved some heavy elements' by next to nothing, and Bi's in Bi₂Se₃ by over half.", "We haven't compared a gradient at Pb with measurement, so the known error doesn't cover it.", "The remaining notes are on the crystal's structure and ground state.", "Without spin–orbit coupling, the gap in r²SCAN of a halide of Tl or Pb is typically about 10% too narrow.", "With spin–orbit coupling a gap in r²SCAN is usually too narrow, so it needn't be nearer the real one than the gap without."], "structure": {"cell": {"a": 5.991, "c": 5.311}, "sites": [["Pb", "1a", 0, 0, 0], ["In", "1d", "1/3", "2/3", 0.5], ["Ga", "1e", "2/3", "1/3", 0], ["F", "6l", 0.4, 0.0747, 0.7976]], "relaxed_in": "r²SCAN", "starting_structure": "a calculated one from the Alexandria database"}, "values": {"sites": {"Pb": {"Vzz_1e21_V_per_m2": 18.0, "asymmetry": 0.0}, "In": {"Vzz_1e21_V_per_m2": -0.127, "asymmetry": 0.0, "isotope": "115In", "quadrupole_coupling_size_MHz": 2.36, "highest_NQR_line_MHz": 0.394}, "Ga": {"Vzz_1e21_V_per_m2": 0.88, "asymmetry": 0.0, "Vzz_axis": "along c", "isotope": "69Ga", "quadrupole_coupling_size_MHz": 3.64, "highest_NQR_line_MHz": 1.82}, "F": {"Vzz_1e21_V_per_m2": 8.12, "asymmetry": 0.51}}}, "ground_state": {"method": "r²SCAN", "program": "dft", "energy_above_hull_meV_per_atom": 93, "magnetic_order": "none"}, "notes_on_the_results": {"notes": ["By Löwdin's projections, Ga's p orbital along the axis of Vzz holds 0.36 electrons, and the two across it 0.39 each on average. These counts move charge from anions to cations, so they compare only between sites with like neighbours, and to about 0.03 electron. In our tests an imbalance of under 0.2 electron followed the gradient poorly."]}, "run_times": {"this_property": ["r²SCAN single point with electric field gradients (9 atoms, 7×7×7 k-mesh): 16 s on 4 vCPUs (Intel Xeon).", "r²SCAN single point (9 atoms, 7×7×7 k-mesh): 30 s on 4 vCPUs (Intel Xeon).", "Together these used 3.1 vCPU-minutes."]}}